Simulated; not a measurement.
{"formula": "Pd2IrTe2", "space_group": "Ibam", "property": "electric field gradients and quadrupole couplings", "method": {"name": "r²SCAN", "program": "our DFT code", "known_error": "These runs use's own PAW data, which differ from the ground state's."}, "notes": ["The gradients are for atoms at rest. Vzz is the tensor's principal value of largest size. A coupling is the size of eQVzz/h, for the isotope's tabulated quadrupole moment Q (Stone, IAEA, INDC(NDS)-0833, 2021).", "Spin–orbit coupling is left out, which can move the gradients at and beside Ir and Te. In our tests it moved some heavy elements' by next to nothing, and Bi's in Bi₂Se₃ by over half."], "caution": "Some of these results are doubtful; see the notes after them.", "values": {"sites": {"Pd": {"Vzz_1e21_V_per_m2": -3.2, "asymmetry": 0.42, "isotope": "105Pd", "quadrupole_coupling_size_MHz": 51.1, "highest_NQR_line_MHz": 14.8}, "Ir": {"Vzz_1e21_V_per_m2": 6.3, "asymmetry": 0.86, "Vzz_axis": "along b", "isotope": "191Ir", "quadrupole_coupling_size_MHz": 124, "highest_NQR_line_MHz": 69.4}, "Te": {"Vzz_1e21_V_per_m2": -11.2, "asymmetry": 0.71}}}, "structure": {"cell": {"a": 6.408, "b": 10.962, "c": 5.599}, "sites": [["Pd", "8j", 0.1388, 0.3913, 0], ["Ir", "4a", 0, 0, 0.25], ["Te", "8j", 0.2344, 0.1461, 0]], "relaxed_in": "r²SCAN", "starting_structure": "a calculated one from the Alexandria database"}, "ground_state": {"method": "r²SCAN", "program": "our DFT code", "energy_above_hull_meV_per_atom": 75, "magnetic_order": "none"}, "notes_on_the_results": {"notes": ["By Löwdin's projections in our DFT code, Ir's d orbitals hold 8.19 electrons, and dxy + dx²−y² − (dxz + dyz)/2 − dz² is −0.03, with z along the axis of Vzz. These counts move charge from anions to cations, so they compare only between sites with like neighbours, and to about 0.03 electron. A positive imbalance makes Vzz more positive, but uneven p orbitals, which aren't counted, often outweigh it.", "The gradient at Pd is what is left of large parts that cancel. In our repeats of gradients over 0.3 × 10²¹ V/m² that passed our other checks, our DFT code's and VASP's sizes differed by over a quarter at 3 of 36 sites of Pd.", "The gradient at Ir is less sure than the known error says.", "At Pd and Te, a coarser mesh of k-points may change the gradient by up to a quarter, or by 0.04 × 10²¹ V/m² where it is small.", "Where the asymmetry is near 1, Vzz's sign and axis say little."]}, "run_times": {"this_property": ["Our DFT code, r²SCAN single point with electric field gradients (10 atoms, 2,025 k-points): 36 s on 16 vCPUs (Intel Xeon).", "Our DFT code, r²SCAN single point with electric field gradients on a coarser k-mesh as a check (10 atoms, 960 k-points): 1.8 min on 4 vCPUs (Intel Xeon).", "Our DFT code, r²SCAN single point (10 atoms, 576 k-points): 16 s on 16 vCPUs (AMD EPYC).", "Together these used 21 vCPU-minutes."]}}